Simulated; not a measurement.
{"formula": "ZrAl2", "space_group": "P6_3/mmc", "property": "the formation energy and the cohesive energy", "method": {"name": "the RPA on formation and cohesion, starting from the crystal as relaxed in r²SCAN", "program": "VASP 6.6.1", "as_run": ["VASP calculated the energy by the RPA, with exact exchange, on r²SCAN's orbitals, for the structure that r²SCAN relaxed, and moved no atom."], "by_quantity": ["formation energy: RPA; from hcp Zr", "cohesive energy: RPA"], "in_general": "Exact exchange plus correlation in the random-phase approximation (RPA), on r²SCAN's orbitals, for the relaxed crystal, its elements and most free atoms, without vibrations. It takes metals and magnets. In our tests it missed 41 measured formation enthalpies by 0.05 eV per atom on average, and r²SCAN by 0.07. Twelve light insulators' cohesive energies were 0.1 to 0.4 eV per atom below the measurements in Goldzak et al. (2022). VASP gives the exchange and correlation energies. In a second check, our DFT code repeats them for the crystal and most elements, but no free atom. Our own scripts combine and extrapolate runs with several cutoffs, k-meshes, boxes and frozen cores.", "caveats": ["The error is judged from the changes with the k-mesh and from tests against a second program. The cohesive energy's error also has an allowance for the free atoms, which is largest, and partly a guess, for an open d shell. Both errors leave out the RPA's own error.", "The RPA's orbitals, r²SCAN's and not PBEsol's, were chosen here partly because they matched measured energies and volumes slightly better, in tests that may have included this crystal."]}, "notes": ["VASP calculated the energy by the RPA, with exact exchange, on r²SCAN's orbitals, for the structure that r²SCAN relaxed, and moved no atom.", "The exact exchange has a correction for the frozen outer core of Al, from separate runs with and without those shells in the valence.", "The error is judged from the changes with the k-mesh and from tests against a second program. The cohesive energy's error also has an allowance for the free atoms, which is largest, and partly a guess, for an open d shell. Both errors leave out the RPA's own error. Between two forms of one formula the elements cancel, which usually leaves an error of 0.01 to 0.025 eV per atom. The calculations went as far as 32 k-points for ZrAl₂, with reduced cutoffs on the finest mesh."], "structure": {"cell": {"a": 5.283, "c": 8.728}, "sites": [["Zr", "4f", "1/3", "2/3", 0.0646], ["Al", "2a", 0, 0, 0], ["Al", "6h", 0.8292, 0.6584, 0.25]], "relaxed_in": "r²SCAN", "starting_structure": "a calculated one from the Materials Project"}, "values": {"formation_energy_by_the_RPA_in_eV_per_atom": "-0.57 (from hcp Zr)", "cohesive_energy_by_the_RPA_in_eV_per_atom": 4.7}, "notes_on_the_results": {"notes": ["Formation energy by the RPA: −0.57 ± 0.03 eV per atom, from hcp Zr (space group P6_3/mmc) and fcc Al (space group Fm-3m), whose energies were found beforehand. Solid Zr and Al are as r²SCAN+rVV10 relaxed them.", "r²SCAN itself gives a formation energy of −0.607 eV per atom, from ω-Zr (space group P6/mmm, lower in r²SCAN than its usual form).", "Cohesive energy by the RPA: 4.70 ± 0.10 eV per atom, from free atoms, without zero-point motion. For comparison, it gives 5.9 ± 0.3 for hcp Zr and 3.22 for fcc Al, in eV per atom.", "r²SCAN itself gives a cohesive energy of 4.90 eV per atom."], "on_the_method": {"uncertainty_of_the_calculation": {"formation energy": "0.03 eV per atom", "cohesive energy": "0.1 eV per atom"}}}, "run_times": {"this_calculation": ["Choice of k-meshes: 1 s on 4 vCPUs (AMD EPYC).", "VASP, r²SCAN ground state (12 atoms, 12×12×12 k-mesh): 3.7 min on 16 vCPUs (AMD EPYC).", "VASP, RPA@r²SCAN total energy with its ground state (12 atoms, 2×2×2 k-mesh, 460 eV cutoff, all bands, 307 eV response cutoff): 77 min on 32 vCPUs (Intel Xeon).", "VASP, EXX@r²SCAN energy with its ground state, 2 runs (12 atoms, 18 k-points): 84 s to 11 min each on 16 vCPUs.", "VASP, RPA@r²SCAN total energy at reduced cutoffs with its ground state (12 atoms, 2×2×2 k-mesh, 380 eV cutoff, bands to 207 eV, 141 eV response cutoff): 10 min on 16 vCPUs (AMD EPYC).", "VASP, RPA@r²SCAN total energy at reduced cutoffs with its ground state, 2 runs (12 atoms, 380 eV cutoff, bands to 207 eV, 141 eV response cutoff): 14 min (18 k-points) and 20 min (32 k-points) on 32 vCPUs.", "Together these used 66 vCPU-hours."]}}